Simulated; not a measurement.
{"material": "amorphous Hf₀.₅Ti₀.₅O₁.₇₁N₀.₁₉ on 4H-SiC", "family": "amorphous insulators on GaN and silicon carbide", "design": {"channel": "4H-SiC", "host": "Hf", "guest": "Ti", "share": 0.5, "nitrogen": 0.1}, "what": "one periodic stack of amorphous Hf₀.₅Ti₀.₅O₁.₇₁N₀.₁₉ and 4H-SiC(0001), with two interfaces", "formula": "Hf17Ti17C120H24N8O68Si120", "method": "Quenched from the melt with the learned potential PET-MAD, and partly relaxed in r²SCAN with the channel's inner planes held. The barriers use this stack's line-up, HSE06 edges for the channel, and dielectric-dependent PBE0 edges for the vibrating glass. The channel is two mirrored halves, whose backs are capped with hydrogen and face each other across a gap.", "check_against_measurements": {"summary": "Barriers for holes were compared with 18 photoemission values from three groups, mostly of simple oxides on GaN. A change of insulator within one group's values was 0.63 eV off, against 1.03 eV for predicting no change, but among the metal oxides alone it was hardly better than predicting no change. Barriers for electrons failed the same check (1.6 eV off, no better than no change), and oxynitrides, the interface's own dipole and the other properties are unchecked.", "properties": {"barrier for holes": {"bar": "missed, with an error in a change of 0.63 eV, where 0.5 was allowed and predicting no change gives 1.03", "least_change_taken_as_resolved": "0.65 eV"}}, "failed": {"barrier for electrons": "an error in a change of 1.63 eV, against a bar of 0.50 and 1.60 for predicting no change"}}, "known_limit": "Against 12 measured cases on GaN and SiC, ten of this method's conduction edges were within about 0.8 eV, as often high as low. MgO's was about 3 eV too low, and that of an oxide of Al and Ti 1.5 eV too high. So a change in the barrier for electrons between insulators was no better than predicting none.", "caveats": ["By our own rule, a cell is partly crystallised if its cations' strongest Bragg peak is over half a perfect crystal's. Glassy ones have 0.15 to 0.4 of it, and some lie between.", "The hybrid's gaps of these glasses can miss those of real films by about 2 eV either way. Silica's is 9.9 eV against a measured 8.9 (Afanas'ev and Stesmans, 2000), and MgO's barriers on GaN are 2.3 eV for holes and 0.1 for electrons, against a measured 1.2 and 2.8 (Supardan and colleagues, 2019)."], "against_photoemission": "This very pair wasn't compared. In the check's Al₂Hf₂O₇ on 4H-SiC, the insulator's conduction edge over the channel's valence edge is 0.24 eV below one group's measured value, and the barrier for holes is 1.01 eV above one group's measured value. In the check's HfO₂ on 4H-SiC, the insulator's conduction edge over the channel's valence edge is 0.23 eV above one group's measured value, and the barrier for holes is 0.57 eV above one group's measured value. Nitrogen moves the valence edge, and this design may miss by another amount.", "quench_ps": 13.8, "partly_crystallised": false, "strongest_bragg_peak_of_the_cations": 0.303, "barriers_ev": {"electrons": -0.24, "holes": 1.407}, "r2scan_gap_at_one_k_point_ev": 1.752, "largest_force_left_ev_angstrom": 0.071, "structure_from_learned_potential": {"lattice_angstrom": [[9.228, 5.328, 0.0], [-9.228, 5.328, 0.0], [0.0, 0.0, 43.373]], "sites_fractional": [["Si", 0.0002, 0.5073, 0.6331], ["Si", 0.171, 0.8397, 0.6328], ["Si", 0.0067, 0.0055, 0.6339], ["Si", 0.1672, 0.3388, 0.6329], ["Si", 0.3317, 0.6702, 0.6316], ["Si", 0.3397, 0.1731, 0.6312], ["Si", 0.5012, 0.5018, 0.6315], ["Si", 0.6684, 0.8311, 0.6342], ["Si", 0.5035, 0.0025, 0.6306], ["Si", 0.6688, 0.3376, 0.63], ["Si", 0.8376, 0.67, 0.6306], ["Si", 0.8381, 0.1723, 0.6328], ["C", 0.1671, 0.6715, 0.6174], ["C", 0.337, 0.0041, 0.6171], ["C", 0.1699, 0.1729, 0.618], ["C", 0.3337, 0.5035, 0.618], ["C", 0.5027, 0.8337, 0.618], ["C", 0.5026, 0.3376, 0.6162], ["C", 0.6681, 0.668, 0.6176], ["C", 0.8356, 0.002, 0.6198], ["C", 0.6704, 0.1689, 0.6173], ["C", 0.8356, 0.5031, 0.6162], ["C", 0.0047, 0.8398, 0.6175], ["C", 0.002, 0.339, 0.6179], ["Si", 0.1663, 0.6674, 0.574], ["Si", 0.3335, 0.0004, 0.5738], ["Si", 0.1668, 0.1677, 0.5742], ["Si", 0.3329, 0.5003, 0.5741], ["Si", 0.5005, 0.8329, 0.5741], ["Si", 0.5003, 0.3341, 0.5733], ["Si", 0.6667, 0.6669, 0.574], ["Si", 0.8337, 0.0001, 0.5749], ["Si", 0.6676, 0.1669, 0.5738], ["Si", 0.8341, 0.5006, 0.5735], ["Si", 0.0012, 0.8349, 0.5741], ["Si", 0.0003, 0.3343, 0.5742], ["C", 0.1667, 0.5, 0.5594], ["C", 0.3333, 0.8333, 0.5594], ["C", 0.1667, 1.0, 0.5594], ["C", 0.3333, 0.3333, 0.5594], ["C", 0.5, 0.6667, 0.5594], ["C", 0.5, 0.1667, 0.5594], ["C", 0.6667, 0.5, 0.5594], ["C", 0.8333, 0.8333, 0.5594], ["C", 0.6667, 1.0, 0.5594], ["C", 0.8333, 0.3333, 0.5594], ["C", 0.0, 0.6667, 0.5594], ["C", 0.0, 0.1667, 0.5594], ["Si", 0.1667, 0.5, 0.5157], ["Si", 0.3333, 0.8333, 0.5157], ["Si", 0.1667, 1.0, 0.5157], ["Si", 0.3333, 0.3333, 0.5157], ["Si", 0.5, 0.6667, 0.5157], ["Si", 0.5, 0.1667, 0.5157], ["Si", 0.6667, 0.5, 0.5157], ["Si", 0.8333, 0.8333, 0.5157], ["Si", 0.6667, 1.0, 0.5157], ["Si", 0.8333, 0.3333, 0.5157], ["Si", 0.0, 0.6667, 0.5157], ["Si", 0.0, 0.1667, 0.5157], ["C", 0.1667, 0.6667, 0.5012], ["C", 0.3333, 0.0, 0.5012], ["C", 0.1667, 0.1667, 0.5012], ["C", 0.3333, 0.5, 0.5012], ["C", 0.5, 0.8333, 0.5012], ["C", 0.5, 0.3333, 0.5012], ["C", 0.6667, 0.6667, 0.5012], ["C", 0.8333, 0.0, 0.5012], ["C", 0.6667, 0.1667, 0.5012], ["C", 0.8333, 0.5, 0.5012], ["C", 0.0, 0.8333, 0.5012], ["C", 0.0, 0.3333, 0.5012], ["Si", 0.1667, 0.6667, 0.4577], ["Si", 0.3333, 0.0, 0.4577], ["Si", 0.1667, 0.1667, 0.4577], ["Si", 0.3333, 0.5, 0.4577], ["Si", 0.5, 0.8333, 0.4577], ["Si", 0.5, 0.3333, 0.4577], ["Si", 0.6667, 0.6667, 0.4577], ["Si", 0.8333, 0.0, 0.4577], ["Si", 0.6667, 0.1667, 0.4577], ["Si", 0.8333, 0.5, 0.4577], ["Si", 0.0, 0.8333, 0.4577], ["Si", 0.0, 0.3333, 0.4577], ["C", 1.0, 0.5, 0.4433], ["C", 0.1667, 0.8333, 0.4433], ["C", 0.0, 0.0, 0.4433], ["C", 0.1667, 0.3333, 0.4433], ["C", 0.3333, 0.6667, 0.4433], ["C", 0.3333, 0.1667, 0.4433], ["C", 0.5, 0.5, 0.4433], ["C", 0.6667, 0.8333, 0.4433], ["C", 0.5, 1.0, 0.4433], ["C", 0.6667, 0.3333, 0.4433], ["C", 0.8333, 0.6667, 0.4433], ["C", 0.8333, 0.1667, 0.4433], ["Si", 1.0, 0.5, 0.3996], ["Si", 0.1667, 0.8333, 0.3996], ["Si", 0.0, 0.0, 0.3996], ["Si", 0.1667, 0.3333, 0.3996], ["Si", 0.3333, 0.6667, 0.3996], ["Si", 0.3333, 0.1667, 0.3996], ["Si", 0.5, 0.5, 0.3996], ["Si", 0.6667, 0.8333, 0.3996], ["Si", 0.5, 1.0, 0.3996], ["Si", 0.6667, 0.3333, 0.3996], ["Si", 0.8333, 0.6667, 0.3996], ["Si", 0.8333, 0.1667, 0.3996], ["C", 0.1667, 0.6667, 0.3851], ["C", 0.3333, 0.0, 0.3851], ["C", 0.1667, 0.1667, 0.3851], ["C", 0.3333, 0.5, 0.3851], ["C", 0.5, 0.8333, 0.3851], ["C", 0.5, 0.3333, 0.3851], ["C", 0.6667, 0.6667, 0.3851], ["C", 0.8333, 0.0, 0.3851], ["C", 0.6667, 0.1667, 0.3851], ["C", 0.8333, 0.5, 0.3851], ["C", 0.0, 0.8333, 0.3851], ["C", 0.0, 0.3333, 0.3851], ["H", 0.1667, 0.6667, 0.3604], ["H", 0.3333, 0.0, 0.3604], ["H", 0.1667, 0.1667, 0.3604], ["H", 0.3333, 0.5, 0.3604], ["H", 0.5, 0.8333, 0.3604], ["H", 0.5, 0.3333, 0.3604], ["H", 0.6667, 0.6667, 0.3604], ["H", 0.8333, 0.0, 0.3604], ["H", 0.6667, 0.1667, 0.3604], ["H", 0.8333, 0.5, 0.3604], ["H", 0.0, 0.8333, 0.3604], ["H", 0.0, 0.3333, 0.3604], ["Si", 0.9967, 0.5, 0.0003], ["Si", 0.1612, 0.8272, 0.0001], ["Si", 0.9983, 0.9981, 0.9997], ["Si", 0.1647, 0.3362, 0.0], ["Si", 0.3324, 0.6683, 0.0], ["Si", 0.3278, 0.1628, 0.0013], ["Si", 0.4995, 0.495, 0.9984], ["Si", 0.6618, 0.83, 0.9991], ["Si", 0.4991, 0.9986, 0.0001], ["Si", 0.6646, 0.3314, 0.9989], ["Si", 0.8296, 0.6659, 0.9991], ["Si", 0.8361, 0.1702, 0.9978], ["C", 0.1641, 0.6637, 0.0145], ["C", 0.3298, 0.9964, 0.0142], ["C", 0.1637, 0.1678, 0.0143], ["C", 0.3347, 0.5004, 0.0131], ["C", 0.4987, 0.8329, 0.0152], ["C", 0.4974, 0.3296, 0.0142], ["C", 0.6637, 0.664, 0.0137], ["C", 0.831, 1.0, 0.0125], ["C", 0.6677, 0.1666, 0.0132], ["C", 0.8302, 0.4996, 0.0137], ["C", 0.9964, 0.8306, 0.0145], ["C", 0.9984, 0.3345, 0.0146], ["Si", 0.1662, 0.6661, 0.0581], ["Si", 0.3327, 0.9991, 0.058], ["Si", 0.166, 0.167, 0.058], ["Si", 0.3341, 0.5003, 0.0575], ["Si", 0.4999, 0.8333, 0.0582], ["Si", 0.4998, 0.333, 0.0579], ["Si", 0.6661, 0.6662, 0.0576], ["Si", 0.8327, 0.0002, 0.0572], ["Si", 0.6673, 0.1667, 0.0575], ["Si", 0.8327, 0.5, 0.0577], ["Si", 0.999, 0.8326, 0.0579], ["Si", 0.9994, 0.3334, 0.058], ["C", 0.1667, 0.5, 0.0724], ["C", 0.3333, 0.8333, 0.0724], ["C", 0.1667, 1.0, 0.0724], ["C", 0.3333, 0.3333, 0.0724], ["C", 0.5, 0.6667, 0.0724], ["C", 0.5, 0.1667, 0.0724], ["C", 0.6667, 0.5, 0.0724], ["C", 0.8333, 0.8333, 0.0724], ["C", 0.6667, 1.0, 0.0724], ["C", 0.8333, 0.3333, 0.0724], ["C", 0.0, 0.6667, 0.0724], ["C", 0.0, 0.1667, 0.0724], ["Si", 0.1667, 0.5, 0.1161], ["Si", 0.3333, 0.8333, 0.1161], ["Si", 0.1667, 1.0, 0.1161], ["Si", 0.3333, 0.3333, 0.1161], ["Si", 0.5, 0.6667, 0.1161], ["Si", 0.5, 0.1667, 0.1161], ["Si", 0.6667, 0.5, 0.1161], ["Si", 0.8333, 0.8333, 0.1161], ["Si", 0.6667, 1.0, 0.1161], ["Si", 0.8333, 0.3333, 0.1161], ["Si", 0.0, 0.6667, 0.1161], ["Si", 0.0, 0.1667, 0.1161], ["C", 0.1667, 0.6667, 0.1306], ["C", 0.3333, 0.0, 0.1306], ["C", 0.1667, 0.1667, 0.1306], ["C", 0.3333, 0.5, 0.1306], ["C", 0.5, 0.8333, 0.1306], ["C", 0.5, 0.3333, 0.1306], ["C", 0.6667, 0.6667, 0.1306], ["C", 0.8333, 0.0, 0.1306], ["C", 0.6667, 0.1667, 0.1306], ["C", 0.8333, 0.5, 0.1306], ["C", 0.0, 0.8333, 0.1306], ["C", 0.0, 0.3333, 0.1306], ["Si", 0.1667, 0.6667, 0.1742], ["Si", 0.3333, 0.0, 0.1742], ["Si", 0.1667, 0.1667, 0.1742], ["Si", 0.3333, 0.5, 0.1742], ["Si", 0.5, 0.8333, 0.1742], ["Si", 0.5, 0.3333, 0.1742], ["Si", 0.6667, 0.6667, 0.1742], ["Si", 0.8333, 0.0, 0.1742], ["Si", 0.6667, 0.1667, 0.1742], ["Si", 0.8333, 0.5, 0.1742], ["Si", 0.0, 0.8333, 0.1742], ["Si", 0.0, 0.3333, 0.1742], ["C", 1.0, 0.5, 0.1885], ["C", 0.1667, 0.8333, 0.1885], ["C", 0.0, 0.0, 0.1885], ["C", 0.1667, 0.3333, 0.1885], ["C", 0.3333, 0.6667, 0.1885], ["C", 0.3333, 0.1667, 0.1885], ["C", 0.5, 0.5, 0.1885], ["C", 0.6667, 0.8333, 0.1885], ["C", 0.5, 1.0, 0.1885], ["C", 0.6667, 0.3333, 0.1885], ["C", 0.8333, 0.6667, 0.1885], ["C", 0.8333, 0.1667, 0.1885], ["Si", 1.0, 0.5, 0.2322], ["Si", 0.1667, 0.8333, 0.2322], ["Si", 0.0, 0.0, 0.2322], ["Si", 0.1667, 0.3333, 0.2322], ["Si", 0.3333, 0.6667, 0.2322], ["Si", 0.3333, 0.1667, 0.2322], ["Si", 0.5, 0.5, 0.2322], ["Si", 0.6667, 0.8333, 0.2322], ["Si", 0.5, 1.0, 0.2322], ["Si", 0.6667, 0.3333, 0.2322], ["Si", 0.8333, 0.6667, 0.2322], ["Si", 0.8333, 0.1667, 0.2322], ["C", 0.1667, 0.6667, 0.2467], ["C", 0.3333, 0.0, 0.2467], ["C", 0.1667, 0.1667, 0.2467], ["C", 0.3333, 0.5, 0.2467], ["C", 0.5, 0.8333, 0.2467], ["C", 0.5, 0.3333, 0.2467], ["C", 0.6667, 0.6667, 0.2467], ["C", 0.8333, 0.0, 0.2467], ["C", 0.6667, 0.1667, 0.2467], ["C", 0.8333, 0.5, 0.2467], ["C", 0.0, 0.8333, 0.2467], ["C", 0.0, 0.3333, 0.2467], ["H", 0.1667, 0.6667, 0.2714], ["H", 0.3333, 0.0, 0.2714], ["H", 0.1667, 0.1667, 0.2714], ["H", 0.3333, 0.5, 0.2714], ["H", 0.5, 0.8333, 0.2714], ["H", 0.5, 0.3333, 0.2714], ["H", 0.6667, 0.6667, 0.2714], ["H", 0.8333, 0.0, 0.2714], ["H", 0.6667, 0.1667, 0.2714], ["H", 0.8333, 0.5, 0.2714], ["H", 0.0, 0.8333, 0.2714], ["H", 0.0, 0.3333, 0.2714], ["O", 0.0505, 0.6467, 0.8418], ["N", 0.283, 0.6059, 0.8522], ["Hf", 0.7323, 0.2967, 0.811], ["Hf", 0.814, 0.3408, 0.6966], ["O", 0.4796, 0.655, 0.8006], ["Hf", 0.025, 0.4981, 0.7631], ["O", 0.1547, 0.3528, 0.9622], ["O", 0.4793, 0.6833, 0.9095], ["O", 0.8133, 0.0058, 0.8019], ["O", 0.2396, 0.9335, 0.811], ["O", 0.5226, 0.2039, 0.8368], ["Ti", 0.5387, 0.1843, 0.7516], ["O", 0.3806, 0.9997, 0.725], ["O", 0.8541, 0.1919, 0.6711], ["O", 0.6929, 0.1862, 0.7295], ["O", 0.9897, 0.4998, 0.9614], ["O", 0.1616, 0.3496, 0.6717], ["N", 0.3521, 0.1846, 0.6706], ["O", 0.7133, 0.5249, 0.9058], ["Ti", 0.3309, 0.4813, 0.8227], ["O", 0.1014, 0.332, 0.9015], ["O", 0.3411, 0.049, 0.9124], ["O", 0.779, 0.8153, 0.9018], ["O", 0.7545, 0.4742, 0.84], ["O", 0.0189, 0.7913, 0.9057], ["Hf", 0.7714, 0.0716, 0.76], ["O", 0.6078, 0.7987, 0.8496], ["Hf", 0.2305, 0.8973, 0.7619], ["Hf", 0.6969, 0.7903, 0.8088], ["Ti", 0.459, 0.7675, 0.8717], ["O", 0.8077, 0.7272, 0.7222], ["O", 0.5071, 0.4799, 0.9601], ["N", 0.0328, 0.0254, 0.6736], ["Hf", 0.6872, 0.5377, 0.7494], ["O", 0.0876, 0.0652, 0.9017], ["O", 0.4818, 0.8031, 0.7182], ["O", 0.1457, 0.8148, 0.9624], ["Ti", 0.1899, 0.0225, 0.6931], ["Ti", 0.3128, 0.1208, 0.8193], ["O", 0.8037, 0.0021, 0.7171], ["O", 0.151, 0.6665, 0.7245], ["O", 0.0124, 0.9966, 0.9627], ["Ti", 0.2163, 0.2485, 0.8837], ["O", 0.0938, 0.8956, 0.7284], ["Hf", 0.9827, 0.7005, 0.7018], ["Hf", 0.4853, 0.2698, 0.9331], ["O", 0.3576, 0.8171, 0.7757], ["N", 0.1695, 0.3305, 0.8463], ["Hf", 0.9142, 0.5975, 0.9254], ["O", 0.5397, 0.3378, 0.7237], ["Hf", 0.9798, 0.1816, 0.8232], ["Ti", 0.9272, 0.9032, 0.8777], ["Ti", 0.4515, 0.0459, 0.8812], ["O", 0.3141, 0.6711, 0.6699], ["Ti", 0.9012, 0.6403, 0.8199], ["Ti", 0.6801, 0.7969, 0.7142], ["Hf", 0.5744, 0.3884, 0.8671], ["O", 0.8973, 0.2717, 0.7849], ["Ti", 0.1681, 0.522, 0.6969], ["N", 0.1816, 0.8534, 0.673], ["Hf", 0.0065, 0.1682, 0.7039], ["O", 0.5884, 0.234, 0.8949], ["O", 0.2714, 0.5082, 0.7279], ["O", 0.1948, 0.5484, 0.7906], ["O", 0.0086, 0.1505, 0.7522], ["O", 0.6143, 0.345, 0.7775], ["O", 0.8205, 0.6605, 0.9605], ["N", 0.6402, 0.8119, 0.9596], ["O", 0.6102, 0.1088, 0.783], ["O", 0.546, 0.5984, 0.7353], ["O", 0.1354, 0.1255, 0.8039], ["Hf", 0.143, 0.9666, 0.935], ["O", 0.3055, 0.3851, 0.7813], ["O", 0.3176, 0.1526, 0.9628], ["O", 0.9969, 0.3591, 0.7215], ["O", 0.6731, 0.3359, 0.6672], ["O", 0.6649, 0.81, 0.6718], ["O", 0.266, 0.1263, 0.8576], ["O", 0.4997, 0.9904, 0.9624], ["O", 0.071, 0.711, 0.7819], ["O", 0.8701, 0.4847, 0.7907], ["O", 0.7567, 0.6559, 0.7883], ["O", 0.8708, 0.7852, 0.8388], ["O", 0.5117, 0.933, 0.9013], ["Hf", 0.4113, 0.6667, 0.7576], ["Ti", 0.201, 0.2116, 0.7651], ["N", 0.9966, 0.5158, 0.6728], ["O", 0.6495, 0.8443, 0.7622], ["O", 0.8519, 0.6736, 0.6673], ["O", 0.8542, 0.5093, 0.7285], ["O", 0.4889, 0.4882, 0.6691], ["Ti", 0.0137, 0.3517, 0.9388], ["Hf", 0.2415, 0.7356, 0.8192], ["Hf", 0.6341, 0.6546, 0.9299], ["O", 0.4674, 0.4466, 0.8377], ["O", 0.3912, 0.891, 0.8509], ["O", 0.8636, 0.2005, 0.9596], ["O", 0.3331, 0.1274, 0.7695], ["N", 0.4042, 0.3499, 0.8997], ["Ti", 0.0839, 0.4422, 0.8673], ["O", 0.9881, 0.4795, 0.9035], ["O", 0.9134, 0.32, 0.8431], ["O", 0.9181, 0.048, 0.858], ["Ti", 0.4909, 0.8315, 0.9419], ["Ti", 0.4046, 0.3385, 0.6967], ["Ti", 0.3798, 0.8663, 0.6961], ["O", 0.6572, 0.3293, 0.9612], ["O", 0.3346, 0.686, 0.9624], ["O", 0.2218, 0.2089, 0.7189], ["O", 0.5028, 0.9896, 0.6684]]}, "structure_after_r2scan": {"lattice_angstrom": [[9.228, 5.328, 0.0], [-9.228, 5.328, 0.0], [0.0, 0.0, 43.373]], "sites_fractional": [["Si", 0.9987, 0.5045, 0.6331], ["Si", 0.1691, 0.8373, 0.633], ["Si", 0.0049, 0.0034, 0.6336], ["Si", 0.166, 0.337, 0.6324], ["Si", 0.3305, 0.6677, 0.6315], ["Si", 0.339, 0.1701, 0.6309], ["Si", 0.4999, 0.4988, 0.6316], ["Si", 0.6669, 0.8286, 0.6339], ["Si", 0.5012, 0.9993, 0.631], ["Si", 0.6677, 0.3353, 0.6301], ["Si", 0.8358, 0.6678, 0.6307], ["Si", 0.8357, 0.1696, 0.633], ["C", 0.1661, 0.6693, 0.6176], ["C", 0.3357, 0.0013, 0.6171], ["C", 0.1693, 0.1711, 0.6181], ["C", 0.3332, 0.5018, 0.6182], ["C", 0.5013, 0.8316, 0.6182], ["C", 0.502, 0.3356, 0.6162], ["C", 0.6667, 0.6656, 0.6177], ["C", 0.834, 0.0002, 0.6199], ["C", 0.6683, 0.1663, 0.6177], ["C", 0.8343, 0.5012, 0.6164], ["C", 0.0029, 0.8374, 0.6176], ["C", 0.0002, 0.3363, 0.618], ["Si", 0.1659, 0.6671, 0.5741], ["Si", 0.3334, 0.9998, 0.5738], ["Si", 0.1668, 0.1675, 0.5742], ["Si", 0.3329, 0.5001, 0.574], ["Si", 0.5002, 0.8326, 0.5741], ["Si", 0.5003, 0.3338, 0.5733], ["Si", 0.6664, 0.6663, 0.574], ["Si", 0.8334, 0.9997, 0.5749], ["Si", 0.6671, 0.1663, 0.5739], ["Si", 0.834, 0.5002, 0.5735], ["Si", 0.001, 0.8345, 0.5741], ["Si", 0.9999, 0.334, 0.5742], ["C", 0.1667, 0.5, 0.5594], ["C", 0.3333, 0.8333, 0.5594], ["C", 0.1667, 1.0, 0.5594], ["C", 0.3333, 0.3333, 0.5594], ["C", 0.5, 0.6667, 0.5594], ["C", 0.5, 0.1667, 0.5594], ["C", 0.6667, 0.5, 0.5594], ["C", 0.8333, 0.8333, 0.5594], ["C", 0.6667, 1.0, 0.5594], ["C", 0.8333, 0.3333, 0.5594], ["C", 0.0, 0.6667, 0.5594], ["C", 0.0, 0.1667, 0.5594], ["Si", 0.1667, 0.5, 0.5157], ["Si", 0.3333, 0.8333, 0.5157], ["Si", 0.1667, 1.0, 0.5157], ["Si", 0.3333, 0.3333, 0.5157], ["Si", 0.5, 0.6667, 0.5157], ["Si", 0.5, 0.1667, 0.5157], ["Si", 0.6667, 0.5, 0.5157], ["Si", 0.8333, 0.8333, 0.5157], ["Si", 0.6667, 1.0, 0.5157], ["Si", 0.8333, 0.3333, 0.5157], ["Si", 0.0, 0.6667, 0.5157], ["Si", 0.0, 0.1667, 0.5157], ["C", 0.1667, 0.6667, 0.5012], ["C", 0.3333, 0.0, 0.5012], ["C", 0.1667, 0.1667, 0.5012], ["C", 0.3333, 0.5, 0.5012], ["C", 0.5, 0.8333, 0.5012], ["C", 0.5, 0.3333, 0.5012], ["C", 0.6667, 0.6667, 0.5012], ["C", 0.8333, 0.0, 0.5012], ["C", 0.6667, 0.1667, 0.5012], ["C", 0.8333, 0.5, 0.5012], ["C", 0.0, 0.8333, 0.5012], ["C", 0.0, 0.3333, 0.5012], ["Si", 0.1667, 0.6667, 0.4577], ["Si", 0.3333, 0.0, 0.4577], ["Si", 0.1667, 0.1667, 0.4577], ["Si", 0.3333, 0.5, 0.4577], ["Si", 0.5, 0.8333, 0.4577], ["Si", 0.5, 0.3333, 0.4577], ["Si", 0.6667, 0.6667, 0.4577], ["Si", 0.8333, 0.0, 0.4577], ["Si", 0.6667, 0.1667, 0.4577], ["Si", 0.8333, 0.5, 0.4577], ["Si", 0.0, 0.8333, 0.4577], ["Si", 0.0, 0.3333, 0.4577], ["C", 1.0, 0.5, 0.4433], ["C", 0.1667, 0.8333, 0.4433], ["C", 0.0, 0.0, 0.4433], ["C", 0.1667, 0.3333, 0.4433], ["C", 0.3333, 0.6667, 0.4433], ["C", 0.3333, 0.1667, 0.4433], ["C", 0.5, 0.5, 0.4433], ["C", 0.6667, 0.8333, 0.4433], ["C", 0.5, 1.0, 0.4433], ["C", 0.6667, 0.3333, 0.4433], ["C", 0.8333, 0.6667, 0.4433], ["C", 0.8333, 0.1667, 0.4433], ["Si", 1.0, 0.5, 0.3996], ["Si", 0.1667, 0.8333, 0.3996], ["Si", 0.0, 0.0, 0.3996], ["Si", 0.1667, 0.3333, 0.3996], ["Si", 0.3333, 0.6667, 0.3996], ["Si", 0.3333, 0.1667, 0.3996], ["Si", 0.5, 0.5, 0.3996], ["Si", 0.6667, 0.8333, 0.3996], ["Si", 0.5, 1.0, 0.3996], ["Si", 0.6667, 0.3333, 0.3996], ["Si", 0.8333, 0.6667, 0.3996], ["Si", 0.8333, 0.1667, 0.3996], ["C", 0.1667, 0.6667, 0.3851], ["C", 0.3333, 0.0, 0.3851], ["C", 0.1667, 0.1667, 0.3851], ["C", 0.3333, 0.5, 0.3851], ["C", 0.5, 0.8333, 0.3851], ["C", 0.5, 0.3333, 0.3851], ["C", 0.6667, 0.6667, 0.3851], ["C", 0.8333, 0.0, 0.3851], ["C", 0.6667, 0.1667, 0.3851], ["C", 0.8333, 0.5, 0.3851], ["C", 0.0, 0.8333, 0.3851], ["C", 0.0, 0.3333, 0.3851], ["H", 0.1667, 0.6667, 0.3604], ["H", 0.3333, 0.0, 0.3604], ["H", 0.1667, 0.1667, 0.3604], ["H", 0.3333, 0.5, 0.3604], ["H", 0.5, 0.8333, 0.3604], ["H", 0.5, 0.3333, 0.3604], ["H", 0.6667, 0.6667, 0.3604], ["H", 0.8333, 0.0, 0.3604], ["H", 0.6667, 0.1667, 0.3604], ["H", 0.8333, 0.5, 0.3604], ["H", 0.0, 0.8333, 0.3604], ["H", 0.0, 0.3333, 0.3604], ["Si", 0.9972, 0.499, 0.0005], ["Si", 0.1621, 0.8268, 0.0006], ["Si", 0.9995, 0.9971, 0.9996], ["Si", 0.165, 0.3356, 0.0002], ["Si", 0.3323, 0.6677, 0.0001], ["Si", 0.3286, 0.1617, 0.001], ["Si", 0.4991, 0.4936, 0.9986], ["Si", 0.6627, 0.8291, 0.9995], ["Si", 0.4998, 0.9979, 0.0003], ["Si", 0.6651, 0.3306, 0.9992], ["Si", 0.8303, 0.6649, 0.9994], ["Si", 0.8362, 0.1689, 0.9981], ["C", 0.1643, 0.6629, 0.0148], ["C", 0.3308, 0.9961, 0.0143], ["C", 0.1646, 0.1672, 0.0141], ["C", 0.3348, 0.5, 0.0132], ["C", 0.499, 0.8322, 0.0153], ["C", 0.4974, 0.3285, 0.0142], ["C", 0.6641, 0.6628, 0.0139], ["C", 0.8321, 0.9991, 0.0126], ["C", 0.6681, 0.1659, 0.0134], ["C", 0.8308, 0.4987, 0.0139], ["C", 0.9968, 0.83, 0.0147], ["C", 0.9986, 0.3335, 0.0148], ["Si", 0.1662, 0.6658, 0.0582], ["Si", 0.3329, 0.9991, 0.058], ["Si", 0.1662, 0.167, 0.0579], ["Si", 0.334, 0.5002, 0.0575], ["Si", 0.4999, 0.8331, 0.0582], ["Si", 0.4996, 0.3326, 0.0578], ["Si", 0.6661, 0.6658, 0.0576], ["Si", 0.8329, 1.0, 0.0572], ["Si", 0.6674, 0.1666, 0.0575], ["Si", 0.8328, 0.4998, 0.0578], ["Si", 0.9989, 0.8324, 0.058], ["Si", 0.9994, 0.3332, 0.0581], ["C", 0.1667, 0.5, 0.0724], ["C", 0.3333, 0.8333, 0.0724], ["C", 0.1667, 1.0, 0.0724], ["C", 0.3333, 0.3333, 0.0724], ["C", 0.5, 0.6667, 0.0724], ["C", 0.5, 0.1667, 0.0724], ["C", 0.6667, 0.5, 0.0724], ["C", 0.8333, 0.8333, 0.0724], ["C", 0.6667, 1.0, 0.0724], ["C", 0.8333, 0.3333, 0.0724], ["C", 0.0, 0.6667, 0.0724], ["C", 0.0, 0.1667, 0.0724], ["Si", 0.1667, 0.5, 0.1161], ["Si", 0.3333, 0.8333, 0.1161], ["Si", 0.1667, 1.0, 0.1161], ["Si", 0.3333, 0.3333, 0.1161], ["Si", 0.5, 0.6667, 0.1161], ["Si", 0.5, 0.1667, 0.1161], ["Si", 0.6667, 0.5, 0.1161], ["Si", 0.8333, 0.8333, 0.1161], ["Si", 0.6667, 1.0, 0.1161], ["Si", 0.8333, 0.3333, 0.1161], ["Si", 0.0, 0.6667, 0.1161], ["Si", 0.0, 0.1667, 0.1161], ["C", 0.1667, 0.6667, 0.1306], ["C", 0.3333, 0.0, 0.1306], ["C", 0.1667, 0.1667, 0.1306], ["C", 0.3333, 0.5, 0.1306], ["C", 0.5, 0.8333, 0.1306], ["C", 0.5, 0.3333, 0.1306], ["C", 0.6667, 0.6667, 0.1306], ["C", 0.8333, 0.0, 0.1306], ["C", 0.6667, 0.1667, 0.1306], ["C", 0.8333, 0.5, 0.1306], ["C", 0.0, 0.8333, 0.1306], ["C", 0.0, 0.3333, 0.1306], ["Si", 0.1667, 0.6667, 0.1742], ["Si", 0.3333, 0.0, 0.1742], ["Si", 0.1667, 0.1667, 0.1742], ["Si", 0.3333, 0.5, 0.1742], ["Si", 0.5, 0.8333, 0.1742], ["Si", 0.5, 0.3333, 0.1742], ["Si", 0.6667, 0.6667, 0.1742], ["Si", 0.8333, 0.0, 0.1742], ["Si", 0.6667, 0.1667, 0.1742], ["Si", 0.8333, 0.5, 0.1742], ["Si", 0.0, 0.8333, 0.1742], ["Si", 0.0, 0.3333, 0.1742], ["C", 1.0, 0.5, 0.1885], ["C", 0.1667, 0.8333, 0.1885], ["C", 0.0, 0.0, 0.1885], ["C", 0.1667, 0.3333, 0.1885], ["C", 0.3333, 0.6667, 0.1885], ["C", 0.3333, 0.1667, 0.1885], ["C", 0.5, 0.5, 0.1885], ["C", 0.6667, 0.8333, 0.1885], ["C", 0.5, 1.0, 0.1885], ["C", 0.6667, 0.3333, 0.1885], ["C", 0.8333, 0.6667, 0.1885], ["C", 0.8333, 0.1667, 0.1885], ["Si", 1.0, 0.5, 0.2322], ["Si", 0.1667, 0.8333, 0.2322], ["Si", 0.0, 0.0, 0.2322], ["Si", 0.1667, 0.3333, 0.2322], ["Si", 0.3333, 0.6667, 0.2322], ["Si", 0.3333, 0.1667, 0.2322], ["Si", 0.5, 0.5, 0.2322], ["Si", 0.6667, 0.8333, 0.2322], ["Si", 0.5, 1.0, 0.2322], ["Si", 0.6667, 0.3333, 0.2322], ["Si", 0.8333, 0.6667, 0.2322], ["Si", 0.8333, 0.1667, 0.2322], ["C", 0.1667, 0.6667, 0.2467], ["C", 0.3333, 0.0, 0.2467], ["C", 0.1667, 0.1667, 0.2467], ["C", 0.3333, 0.5, 0.2467], ["C", 0.5, 0.8333, 0.2467], ["C", 0.5, 0.3333, 0.2467], ["C", 0.6667, 0.6667, 0.2467], ["C", 0.8333, 0.0, 0.2467], ["C", 0.6667, 0.1667, 0.2467], ["C", 0.8333, 0.5, 0.2467], ["C", 0.0, 0.8333, 0.2467], ["C", 0.0, 0.3333, 0.2467], ["H", 0.1667, 0.6667, 0.2714], ["H", 0.3333, 0.0, 0.2714], ["H", 0.1667, 0.1667, 0.2714], ["H", 0.3333, 0.5, 0.2714], ["H", 0.5, 0.8333, 0.2714], ["H", 0.5, 0.3333, 0.2714], ["H", 0.6667, 0.6667, 0.2714], ["H", 0.8333, 0.0, 0.2714], ["H", 0.6667, 0.1667, 0.2714], ["H", 0.8333, 0.5, 0.2714], ["H", 0.0, 0.8333, 0.2714], ["H", 0.0, 0.3333, 0.2714], ["O", 0.0498, 0.6249, 0.8425], ["N", 0.2891, 0.5965, 0.8532], ["Hf", 0.7361, 0.2843, 0.8111], ["Hf", 0.8045, 0.3328, 0.698], ["O", 0.4802, 0.6438, 0.8018], ["Hf", 0.0464, 0.5081, 0.761], ["O", 0.1554, 0.3524, 0.9624], ["O", 0.4812, 0.6787, 0.9105], ["O", 0.8235, 0.983, 0.8008], ["O", 0.2404, 0.9237, 0.8113], ["O", 0.5197, 0.1886, 0.8382], ["Ti", 0.5393, 0.1707, 0.7528], ["O", 0.3819, 0.9883, 0.7263], ["O", 0.8485, 0.1864, 0.6715], ["O", 0.6953, 0.1759, 0.7307], ["O", 0.9897, 0.4959, 0.9617], ["O", 0.1582, 0.3502, 0.6717], ["N", 0.3517, 0.1751, 0.6706], ["O", 0.707, 0.5138, 0.9066], ["Ti", 0.3271, 0.468, 0.8224], ["O", 0.0992, 0.324, 0.9015], ["O", 0.343, 0.0384, 0.9119], ["O", 0.7821, 0.8077, 0.9021], ["O", 0.7542, 0.4597, 0.8395], ["O", 0.0188, 0.7811, 0.9066], ["Hf", 0.7693, 0.0546, 0.7611], ["O", 0.6115, 0.7851, 0.8503], ["Hf", 0.2259, 0.8852, 0.7619], ["Hf", 0.6998, 0.7734, 0.8096], ["Ti", 0.4618, 0.7568, 0.8721], ["O", 0.7991, 0.7179, 0.7233], ["O", 0.5074, 0.4772, 0.9604], ["N", 0.0307, 0.0226, 0.6736], ["Hf", 0.681, 0.5249, 0.7491], ["O", 0.0867, 0.0551, 0.9015], ["O", 0.4782, 0.7901, 0.7182], ["O", 0.1487, 0.8144, 0.9631], ["Ti", 0.1856, 0.0188, 0.693], ["Ti", 0.3129, 0.1119, 0.8193], ["O", 0.7999, 0.9913, 0.7175], ["O", 0.1445, 0.6787, 0.7254], ["O", 0.0153, 0.9934, 0.9626], ["Ti", 0.2135, 0.24, 0.8835], ["O", 0.0917, 0.8999, 0.729], ["Hf", 0.9762, 0.7011, 0.7026], ["Hf", 0.4886, 0.2664, 0.9331], ["O", 0.3501, 0.8002, 0.776], ["N", 0.165, 0.3225, 0.8463], ["Hf", 0.9099, 0.5876, 0.9258], ["O", 0.5474, 0.3253, 0.7234], ["Hf", 0.9763, 0.1674, 0.8235], ["Ti", 0.9286, 0.892, 0.8776], ["Ti", 0.4588, 0.0384, 0.8819], ["O", 0.3099, 0.6632, 0.6701], ["Ti", 0.904, 0.6238, 0.8188], ["Ti", 0.6724, 0.7894, 0.7136], ["Hf", 0.5737, 0.3769, 0.8664], ["O", 0.8877, 0.241, 0.7879], ["Ti", 0.1585, 0.5112, 0.6948], ["N", 0.1785, 0.8507, 0.6734], ["Hf", 0.9999, 0.1629, 0.7037], ["O", 0.5912, 0.2287, 0.8954], ["O", 0.2384, 0.5144, 0.7333], ["O", 0.1896, 0.536, 0.7939], ["O", 0.0095, 0.1445, 0.751], ["O", 0.6164, 0.3331, 0.778], ["O", 0.821, 0.6576, 0.9608], ["N", 0.6414, 0.8095, 0.9601], ["O", 0.606, 0.0916, 0.7837], ["O", 0.5322, 0.5761, 0.7345], ["O", 0.1369, 0.1211, 0.8033], ["Hf", 0.1449, 0.9614, 0.9352], ["O", 0.3045, 0.3804, 0.7796], ["O", 0.3205, 0.149, 0.9625], ["O", 0.9891, 0.3507, 0.7206], ["O", 0.671, 0.3336, 0.6674], ["O", 0.6622, 0.8051, 0.6715], ["O", 0.2563, 0.1154, 0.8565], ["O", 0.5032, 0.99, 0.9626], ["O", 0.067, 0.7024, 0.7832], ["O", 0.8794, 0.4666, 0.7906], ["O", 0.7543, 0.6365, 0.7886], ["O", 0.8735, 0.7682, 0.839], ["O", 0.5229, 0.9294, 0.9016], ["Hf", 0.4136, 0.6562, 0.7587], ["Ti", 0.2016, 0.2044, 0.7644], ["N", 0.9958, 0.5113, 0.6736], ["O", 0.6447, 0.8276, 0.7624], ["O", 0.8484, 0.6705, 0.6676], ["O", 0.8518, 0.5055, 0.7286], ["O", 0.4861, 0.481, 0.6694], ["Ti", 0.0127, 0.3457, 0.9386], ["Hf", 0.2428, 0.7267, 0.8206], ["Hf", 0.6364, 0.6517, 0.9307], ["O", 0.4582, 0.4194, 0.8358], ["O", 0.3911, 0.8789, 0.8524], ["O", 0.8629, 0.1967, 0.9599], ["O", 0.3332, 0.1185, 0.7697], ["N", 0.4005, 0.3376, 0.8992], ["Ti", 0.0791, 0.4336, 0.8671], ["O", 0.9849, 0.4697, 0.9041], ["O", 0.9071, 0.3035, 0.8449], ["O", 0.9128, 0.0331, 0.8582], ["Ti", 0.4935, 0.83, 0.9422], ["Ti", 0.4136, 0.3295, 0.6964], ["Ti", 0.3735, 0.8567, 0.6966], ["O", 0.6593, 0.3291, 0.9615], ["O", 0.335, 0.6864, 0.9626], ["O", 0.2286, 0.2125, 0.7181], ["O", 0.4957, 0.9815, 0.669]]}, "definitions": "The barrier for holes is the channel's valence edge less the insulator's, and that for electrons is the insulator's conduction edge less the channel's. By our own rule, the glass's valence edge passes over one filled level for every 20 anions, which in oxides usually puts it 0.2 to 0.7 eV under the highest, and with nitrogen can put it further. Its conduction edge passes over up to as many empty levels that are spread over fewer than ten atoms.", "run_times": ["r²SCAN and HSE06 on the channel's crystal (8 atoms): 8 s on 16 vCPUs (Intel Xeon).", "melt, quench and vibrations of the glass with PET-MAD, 6 runs (99 atoms): 1,106 to 1,254 s each on 4 vCPUs (Intel Xeon).", "r²SCAN relaxation of the glass in the DFT code, 6 runs (99 atoms): 275 to 883 s each on 16 vCPUs (AMD EPYC, Intel Xeon).", "levels of the glass in the DFT code, once with HSE06 and twice with dielectric-dependent PBE0, 6 runs (99 atoms): 352 to 771 s each on 16 vCPUs (AMD EPYC).", "melt and quench of the insulator on the channel with PET-MAD, 10 runs (278 atoms): 705 to 2,109 s each on 16 vCPUs (AMD EPYC, Intel Xeon).", "r²SCAN relaxation of the stack in the DFT code, 10 runs (374 atoms): 266 to 608 s each on 16 vCPUs (AMD EPYC)."]}